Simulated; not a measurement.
{"formula": "MnRhPt6", "space_group": "P4/mmm", "property": "electric field gradients and quadrupole couplings", "method": {"name": "r²SCAN", "program": "dft", "known_error": "These runs use the DFT code's usual PAW data, as the ground state did."}, "notes": ["The gradients are for atoms at rest. Vzz is the tensor's principal value of largest size. A coupling is the size of eQVzz/h, for the isotope's tabulated quadrupole moment Q (Stone, IAEA, INDC(NDS)-0833, 2021). A site's number counts its element's sites in the structure's order.", "Spin–orbit coupling is left out, which can move the gradients at and beside Pt. In our tests it moved some heavy elements' by next to nothing, and Bi's in Bi₂Se₃ by over half.", "The gradients are those of the magnetic state, whose order, uneven filling of the orbitals or slight distortion can give a site a gradient or an asymmetry that the structure's symmetry forbids. Where it makes a site's atoms differ, the largest is given. An NQR line leaves out the hyperfine field of that order, which would split it.", "The remaining notes are on the crystal's structure and ground state.", "The magnetic orders were compared without spin–orbit coupling, which is strong on Rh, and can change which is lowest.", "r²SCAN can give a metal moments that are too large, or that the real one lacks, and can choose the wrong order."], "caution": "Some of these results are doubtful; see the notes after them.", "structure": {"cell": {"a": 5.532, "c": 3.919}, "sites": [["Mn", "1a", 0, 0, 0], ["Rh", "1c", 0.5, 0.5, 0], ["Pt", "2f", 0, 0.5, 0], ["Pt", "4k", 0.2495, 0.2495, 0.5]], "relaxed_in": "r²SCAN", "starting_structure": "a calculated one from the Alexandria database"}, "values": {"sites": {"Mn": {"Vzz_1e21_V_per_m2": -0.31, "asymmetry": 0.0, "isotope": "55Mn", "quadrupole_coupling_size_MHz": 2.5, "highest_NQR_line_MHz": 0.749}, "Rh": {"Vzz_1e21_V_per_m2": 1.88, "asymmetry": 0.0}, "Pt1": {"Vzz_1e21_V_per_m2": -1.51, "asymmetry": 0.51, "Vzz_axis": "along c"}, "Pt2": {"Vzz_1e21_V_per_m2": -1.12, "asymmetry": 0.21, "Vzz_axis": "at right angles to c"}}}, "ground_state": {"method": "r²SCAN", "program": "dft", "energy_above_hull_meV_per_atom": 28, "magnetic_order": "antiferromagnetic"}, "notes_on_the_results": {"notes": ["At Pt2, a coarser mesh of k-points changes the gradient by 15%.", "By Löwdin's projections in the DFT code, Pt1's d orbitals hold 8.97 electrons, and dxy + dx²−y² − (dxz + dyz)/2 − dz² is +0.07, with z along the axis of Vzz; Pt2's d orbitals hold 8.97 electrons, and dxy + dx²−y² − (dxz + dyz)/2 − dz² is +0.07, with z along the axis of Vzz. These counts move charge from anions to cations, so they compare only between sites with like neighbours, and to about 0.03 electron. A positive imbalance makes Vzz more positive, but uneven p orbitals, which aren't counted, often outweigh it.", "The gradient at Pt1 and Pt2 is what is left of large parts that cancel.", "At Mn and Rh, a coarser mesh of k-points may change the gradient by up to a quarter, or by 0.04 × 10²¹ V/m² where it is small.", "We haven't compared a gradient at Pt1 and Pt2 with measurement, so the known error doesn't cover it.", "The remaining notes are on the crystal's structure and ground state.", "The crystal lies 28 meV per atom above another structure of this formula, one built by analogy with a form of MnPt₆Cu, in space group Fm-3m."]}, "run_times": {"this_property": ["r²SCAN single point with electric field gradients (16 atoms, 768 k-points, spin-polarised): 49 s on 16 vCPUs (Intel Xeon).", "r²SCAN single point with electric field gradients on a coarser k-mesh as a check (16 atoms, 392 k-points, spin-polarised): 5.2 min on 4 vCPUs (Intel Xeon).", "r²SCAN single point (16 atoms, 392 k-points, spin-polarised): 37 s on 16 vCPUs (Intel Xeon).", "Together these used 44 vCPU-minutes."]}}